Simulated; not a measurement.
{"formula": "Ti3Fe8Ge", "space_group": "R3m", "property": "electric field gradients and quadrupole couplings", "method": {"name": "r²SCAN", "program": "dft", "known_error": "In our tests on 74 crystals, none a known magnet or with a U, 83 quadrupole couplings lay typically 10% from the measured ones, but small ones can be far off, and in four salts with nearly degenerate d orbitals Fe's Mössbauer splittings were mostly 1.6 to 3 times too large."}, "notes": ["The gradients are for atoms at rest. Vzz is the tensor's principal value of largest size. A coupling is the size of eQVzz/h, for the isotope's tabulated quadrupole moment Q (Stone, IAEA, INDC(NDS)-0833, 2021). A site's number counts its element's sites in the structure's order.", "The gradients are those of the magnetic state, whose order, uneven filling of the orbitals or slight distortion can give a site a gradient or an asymmetry that the structure's symmetry forbids. Where it makes a site's atoms differ, the largest is given. An NQR line leaves out the hyperfine field of that order, which would split it.", "The remaining notes are on the crystal's structure and ground state.", "r²SCAN puts the magnetic metals Cr, Fe and Co too low in energy beside many of their compounds, so one that has been made can seem unstable, most of all where that element is among its competing phases.", "r²SCAN can give a metal moments that are too large, or that the real one lacks, and can choose the wrong order."], "caution": "Some of these results are doubtful; see the notes after them.", "values": {"sites": {"Ti1": {"Vzz_1e21_V_per_m2": -1.06, "asymmetry": 0.0, "Vzz_axis": "along c (towards a neighbouring Ti)", "isotope": "49Ti", "quadrupole_coupling_size_MHz": 6.36, "highest_NQR_line_MHz": 1.36}, "Ti2": {"Vzz_1e21_V_per_m2": -0.31, "asymmetry": 0.0, "Vzz_axis": "along c (towards a neighbouring Ti)", "isotope": "49Ti", "quadrupole_coupling_size_MHz": 1.85, "highest_NQR_line_MHz": 0.397}, "Ti3": {"Vzz_1e21_V_per_m2": 1.33, "asymmetry": 0.0, "Vzz_axis": "along c (towards a neighbouring Ge)", "isotope": "49Ti", "quadrupole_coupling_size_MHz": 7.95, "highest_NQR_line_MHz": 1.7}, "Fe1": {"Vzz_1e21_V_per_m2": -8.89, "asymmetry": 0.0}, "Fe2": {"Vzz_1e21_V_per_m2": -7.45, "asymmetry": 0.0}, "Fe3": {"Vzz_1e21_V_per_m2": -8.23, "asymmetry": 0.16}, "Fe4": {"Vzz_1e21_V_per_m2": -8.51, "asymmetry": 0.23}, "Ge": {"Vzz_1e21_V_per_m2": -0.66, "asymmetry": 0.0, "isotope": "73Ge", "quadrupole_coupling_size_MHz": 3.11, "highest_NQR_line_MHz": 0.518}}}, "structure": {"cell": {"a": 4.816, "c": 23.599}, "sites": [["Ti", "3a", 0, 0, 0], ["Ti", "3a", 0, 0, 0.1272], ["Ti", "3a", 0, 0, 0.5046], ["Fe", "3a", 0, 0, 0.3141], ["Fe", "3a", 0, 0, 0.8141], ["Fe", "9b", 0.1666, 0.8334, 0.3977], ["Fe", "9b", 0.1672, 0.8328, 0.8972], ["Ge", "3a", 0, 0, 0.628]], "relaxed_in": "r²SCAN", "starting_structure": "a guess, made by putting other elements into a known structure and scaling its cell"}, "ground_state": {"method": "r²SCAN", "program": "dft", "energy_above_hull_meV_per_atom": 91, "magnetic_order": "ferrimagnetic"}, "notes_on_the_results": {"notes": ["At Fe1, Fe2, Fe3, Fe4 and Ge, a coarser mesh of k-points may change the gradient by up to a quarter, or by 0.04 × 10²¹ V/m² where it is small."]}, "run_times": {"this_property": ["r²SCAN single point with electric field gradients, 2 runs (12 atoms, spin-polarised): 43 s (500 k-points) and 82 s (1,323 k-points) on 16 vCPUs (AMD EPYC)."]}}